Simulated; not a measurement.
{"formula": "Y2Ir3Cu", "space_group": "R-3m", "property": "Bader charges", "method": {"name": "r²SCAN, with Bader's analysis of the density", "program": "our DFT code", "known_error": "In our tests on over 100 crystals, our DFT code's and VASP's mean charges of an element differed by 0.01 e in the median, and by about 0.3 e at most, in perchlorates, where our DFT code's match a calculation with all the electrons."}, "notes": ["A Bader charge is not an oxidation state: in a salt it's usually smaller, and in an alloy it also counts how the atoms share the space.", "Our own script averages the atoms' charges, and gives any maximum of the density on a bond between two like atoms of a non-metal or metalloid to those atoms.", "Electrons between the atoms, as in an electride, count as an atom's unless the density has a maximum there.", "The values leave out spin–orbit coupling."], "structure": {"cell": {"a": 5.405, "c": 12.353}, "sites": [["Y", "6c", 0, 0, 0.3741], ["Ir", "9d", 0.5, 0, 0.5], ["Cu", "3a", 0, 0, 0]], "relaxed_in": "r²SCAN", "starting_structure": "a calculated one from the Alexandria database"}, "values": {"mean_charges_e": {"Y": 1.68, "Ir": -1.1, "Cu": -0.06}, "mean_basin_volumes_Å3": {"Y": 14.1, "Ir": 21.1, "Cu": 12.7}}, "ground_state": {"method": "r²SCAN", "program": "our DFT code", "energy_above_hull_meV_per_atom": 18, "magnetic_order": "none"}, "run_times": {"this_property": ["Our DFT code, r²SCAN single point with Bader charges (6 atoms, 1,024 k-points): 19 s on 4 vCPUs (AMD EPYC)."]}}